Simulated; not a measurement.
{"formula": "Zn5Co19O32", "space_group": "R3m", "property": "electric field gradients and quadrupole couplings", "method": {"name": "r²SCAN+U (U = 2.3 eV on Co)", "program": "dft", "known_error": "In our tests on 74 crystals, none a known magnet or with a U, 83 quadrupole couplings lay typically 10% from the measured ones, but small ones can be far off, and in four salts with nearly degenerate d orbitals Fe's Mössbauer splittings were mostly 1.6 to 3 times too large."}, "notes": ["The gradients are for atoms at rest. Vzz is the tensor's principal value of largest size. A coupling is the size of eQVzz/h, for the isotope's tabulated quadrupole moment Q (Stone, IAEA, INDC(NDS)-0833, 2021). A site's number counts its element's sites in the structure's order.", "The remaining notes are on the crystal's structure and ground state.", "In our tests on oxides, the gap in r²SCAN with a U missed measured ones by 0.5 eV on average, and was about as often too wide as too narrow.", "r²SCAN+U can choose the wrong magnetic order, or give one to a crystal that really has none."], "caution": "Some of these results are doubtful; see the notes after them.", "values": {"sites": {"Zn1": {"Vzz_1e21_V_per_m2": 0.068, "asymmetry": 0.01, "isotope": "67Zn", "quadrupole_coupling_size_MHz": 0.202, "highest_NQR_line_MHz": 0.06}, "Zn2": {"Vzz_1e21_V_per_m2": 0.059, "asymmetry": 0.01, "isotope": "67Zn", "quadrupole_coupling_size_MHz": 0.173, "highest_NQR_line_MHz": 0.052}, "Zn3": {"Vzz_1e21_V_per_m2": -0.067, "asymmetry": 0.0, "isotope": "67Zn", "quadrupole_coupling_size_MHz": 0.197, "highest_NQR_line_MHz": 0.059}, "Zn4": {"Vzz_1e21_V_per_m2": 0.064, "asymmetry": 0.06, "isotope": "67Zn", "quadrupole_coupling_size_MHz": 0.188, "highest_NQR_line_MHz": 0.056}, "Zn5": {"Vzz_1e21_V_per_m2": 0.0}, "Co1": {"Vzz_1e21_V_per_m2": -0.22, "asymmetry": 0.72, "Vzz_axis": "along c", "isotope": "59Co", "quadrupole_coupling_size_MHz": 2.21, "highest_NQR_line_MHz": 0.448}, "Co2": {"Vzz_1e21_V_per_m2": -0.043, "asymmetry": 0.24, "Vzz_axis": "at 15° to its shortest bond (to O)", "isotope": "59Co", "quadrupole_coupling_size_MHz": 0.438, "highest_NQR_line_MHz": 0.093}, "Co3": {"Vzz_1e21_V_per_m2": -0.22, "asymmetry": 0.72, "Vzz_axis": "along c", "isotope": "59Co", "quadrupole_coupling_size_MHz": 2.2, "highest_NQR_line_MHz": 0.446}, "Co4": {"Vzz_1e21_V_per_m2": -0.22, "asymmetry": 0.77, "Vzz_axis": "along c", "isotope": "59Co", "quadrupole_coupling_size_MHz": 2.23, "highest_NQR_line_MHz": 0.447}, "Co5": {"Vzz_1e21_V_per_m2": -0.094, "asymmetry": 0.84, "Vzz_axis": "at 31° to its shortest bond (to O)", "isotope": "59Co", "quadrupole_coupling_size_MHz": 0.954, "highest_NQR_line_MHz": 0.189}, "Co6": {"Vzz_1e21_V_per_m2": -0.067, "asymmetry": 0.62, "Vzz_axis": "at 23° to its shortest bond (to O)", "isotope": "59Co", "quadrupole_coupling_size_MHz": 0.685, "highest_NQR_line_MHz": 0.141}, "Co7": {"Vzz_1e21_V_per_m2": -0.3, "asymmetry": 0.01, "Vzz_axis": "along c", "isotope": "59Co", "quadrupole_coupling_size_MHz": 3.06, "highest_NQR_line_MHz": 0.656}, "Co8": {"Vzz_1e21_V_per_m2": -0.33, "asymmetry": 0.1, "isotope": "59Co", "quadrupole_coupling_size_MHz": 3.38, "highest_NQR_line_MHz": 0.723}, "Co9": {"Vzz_1e21_V_per_m2": -0.32, "asymmetry": 0.43, "Vzz_axis": "at right angles to c", "isotope": "59Co", "quadrupole_coupling_size_MHz": 3.21, "highest_NQR_line_MHz": 0.674}, "Co10": {"Vzz_1e21_V_per_m2": -0.27, "asymmetry": 0.07, "isotope": "59Co", "quadrupole_coupling_size_MHz": 2.76, "highest_NQR_line_MHz": 0.592}, "Co11": {"Vzz_1e21_V_per_m2": -0.28, "asymmetry": 0.17, "isotope": "59Co", "quadrupole_coupling_size_MHz": 2.8, "highest_NQR_line_MHz": 0.598}, "O1": {"Vzz_1e21_V_per_m2": 0.24, "asymmetry": 0.13, "isotope": "17O", "quadrupole_coupling_size_MHz": 0.151, "highest_NQR_line_MHz": 0.045}, "O2": {"Vzz_1e21_V_per_m2": 0.174, "asymmetry": 0.0, "isotope": "17O", "quadrupole_coupling_size_MHz": 0.108, "highest_NQR_line_MHz": 0.032}, "O3": {"Vzz_1e21_V_per_m2": -0.41, "asymmetry": 0.16, "isotope": "17O", "quadrupole_coupling_size_MHz": 0.251, "highest_NQR_line_MHz": 0.075}, "O4": {"Vzz_1e21_V_per_m2": 0.24, "asymmetry": 0.13, "isotope": "17O", "quadrupole_coupling_size_MHz": 0.149, "highest_NQR_line_MHz": 0.045}, "O5": {"Vzz_1e21_V_per_m2": 0.175, "asymmetry": 0.08, "isotope": "17O", "quadrupole_coupling_size_MHz": 0.108, "highest_NQR_line_MHz": 0.032}, "O6": {"Vzz_1e21_V_per_m2": -0.43, "asymmetry": 0.16, "isotope": "17O", "quadrupole_coupling_size_MHz": 0.263, "highest_NQR_line_MHz": 0.079}, "O7": {"Vzz_1e21_V_per_m2": -0.45, "asymmetry": 0.0, "isotope": "17O", "quadrupole_coupling_size_MHz": 0.28, "highest_NQR_line_MHz": 0.084}, "O8": {"Vzz_1e21_V_per_m2": 0.22, "asymmetry": 0.01, "isotope": "17O", "quadrupole_coupling_size_MHz": 0.135, "highest_NQR_line_MHz": 0.041}, "O9": {"Vzz_1e21_V_per_m2": 0.21, "asymmetry": 0.35, "isotope": "17O", "quadrupole_coupling_size_MHz": 0.133, "highest_NQR_line_MHz": 0.039}, "O10": {"Vzz_1e21_V_per_m2": -0.4, "asymmetry": 0.26, "isotope": "17O", "quadrupole_coupling_size_MHz": 0.25, "highest_NQR_line_MHz": 0.074}, "O11": {"Vzz_1e21_V_per_m2": 0.22, "asymmetry": 0.37, "isotope": "17O", "quadrupole_coupling_size_MHz": 0.134, "highest_NQR_line_MHz": 0.039}, "O12": {"Vzz_1e21_V_per_m2": 0.23, "asymmetry": 0.08, "isotope": "17O", "quadrupole_coupling_size_MHz": 0.14, "highest_NQR_line_MHz": 0.042}, "O13": {"Vzz_1e21_V_per_m2": -0.43, "asymmetry": 0.09, "isotope": "17O", "quadrupole_coupling_size_MHz": 0.266, "highest_NQR_line_MHz": 0.08}, "O14": {"Vzz_1e21_V_per_m2": -0.4, "asymmetry": 0.25, "isotope": "17O", "quadrupole_coupling_size_MHz": 0.249, "highest_NQR_line_MHz": 0.074}, "O15": {"Vzz_1e21_V_per_m2": 0.22, "asymmetry": 0.34, "isotope": "17O", "quadrupole_coupling_size_MHz": 0.134, "highest_NQR_line_MHz": 0.039}, "O16": {"Vzz_1e21_V_per_m2": 0.182, "asymmetry": 0.2, "isotope": "17O", "quadrupole_coupling_size_MHz": 0.113, "highest_NQR_line_MHz": 0.034}}}, "structure": {"cell": {"a": 5.71, "c": 55.937}, "sites": [["Zn", "3a", 0, 0, 0], ["Zn", "3a", 0, 0, 0.0624], ["Zn", "3a", 0, 0, 0.25], ["Zn", "3a", 0, 0, 0.5001], ["Zn", "3a", 0, 0, 0.5625], ["Co", "3a", 0, 0, 0.1562], ["Co", "3a", 0, 0, 0.3125], ["Co", "3a", 0, 0, 0.4063], ["Co", "3a", 0, 0, 0.6562], ["Co", "3a", 0, 0, 0.7499], ["Co", "3a", 0, 0, 0.8126], ["Co", "3a", 0, 0, 0.9062], ["Co", "9b", 0.1667, 0.8333, 0.1146], ["Co", "9b", 0.1666, 0.8334, 0.3645], ["Co", "9b", 0.1666, 0.8334, 0.6145], ["Co", "9b", 0.1666, 0.8334, 0.8646], ["O", "3a", 0, 0, 0.0971], ["O", "3a", 0, 0, 0.2153], ["O", "3a", 0, 0, 0.3472], ["O", "3a", 0, 0, 0.4653], ["O", "3a", 0, 0, 0.5972], ["O", "3a", 0, 0, 0.7152], ["O", "3a", 0, 0, 0.8473], ["O", "3a", 0, 0, 0.9653], ["O", "9b", 0.1482, 0.8518, 0.1783], ["O", "9b", 0.1481, 0.8519, 0.4282], ["O", "9b", 0.1482, 0.8518, 0.6782], ["O", "9b", 0.1482, 0.8518, 0.9282], ["O", "9b", 0.1853, 0.8147, 0.3009], ["O", "9b", 0.1853, 0.8147, 0.8009], ["O", "9b", 0.1851, 0.8149, 0.0509], ["O", "9b", 0.1852, 0.8148, 0.5509]], "relaxed_in": "r²SCAN+U (U = 2.3 eV on Co)", "starting_structure": "a calculated one from the Materials Project"}, "ground_state": {"method": "r²SCAN+U", "program": "dft", "energy_above_hull_meV_per_atom": 0, "magnetic_order": "antiferromagnetic"}, "notes_on_the_results": {"notes": ["By Löwdin's projections, Co7's d orbitals hold 7.27 electrons, and dxy + dx²−y² − (dxz + dyz)/2 − dz² is +0.09, with z along the axis of Vzz; Co8's d orbitals hold 7.27 electrons, and dxy + dx²−y² − (dxz + dyz)/2 − dz² is +0.05, with z along the axis of Vzz; Co9's d orbitals hold 7.27 electrons, and dxy + dx²−y² − (dxz + dyz)/2 − dz² is +0.07, with z along the axis of Vzz. These counts move charge from anions to cations, so they compare only between sites with like neighbours, and to about 0.03 electron. A positive imbalance makes Vzz more positive, but uneven p orbitals, which aren't counted, often outweigh it.", "At Zn5, Vzz is under 0.005 in size, and is counted as zero.", "The gradients are those of the magnetic state, whose order, uneven filling of the orbitals or slight distortion can give a site a gradient or an asymmetry that the structure's symmetry forbids. Where it makes a site's atoms differ, the largest is given. Vzz runs from −0.33 to −0.28 at Co8, from −0.32 to −0.30 at Co9, from −0.40 to −0.33 at O10, from −0.43 to −0.39 at O13 and from −0.40 to −0.33 at O14. An NQR line leaves out the hyperfine field of that order, which would split it.", "Where the asymmetry is near 1, Vzz's sign and axis say little.", "The remaining notes are on the crystal's structure and ground state.", "The electrons with a U may settle in several states, and this is the lowest that a search found in this cell."]}, "run_times": {"this_property": ["r²SCAN+U single point with electric field gradients (112 atoms, 64 k-points, spin-polarised): 49 min on 32 vCPUs (AMD EPYC).", "r²SCAN+U single point (112 atoms, 64 k-points, spin-polarised): 42 min on 32 vCPUs (AMD EPYC).", "Together these used 48 vCPU-hours."]}}